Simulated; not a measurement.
{"formula": "La2Ag5Zn3", "space_group": "Ibam", "property": "plasma frequency and Fermi velocity", "method": {"name": "r²SCAN", "program": "The DFT code and BoltzTraP2 26.3.1", "known_error": "In our tests on 28 metals, its plasma frequencies missed the measured ones by 13% in the median and were mostly too high, most of all in the magnets Fe and FeSn, at 1.7 and 2.6 times the measured."}, "notes": ["BoltzTraP2 interpolated the bands from 6141 irreducible k-points. The sums over the Fermi surface are at 300 K, without spin–orbit coupling. The plasma frequency is Drude's, unscreened. All electrons are taken to have one mean free path λ, which isn't calculated. Correlations that make electrons heavier are left out."], "structure": {"cell": {"a": 10.686, "b": 13.487, "c": 5.8}, "sites": [["La", "8j", 0.215, 0.1452, 0], ["Ag", "4a", 0, 0, 0.25], ["Ag", "8g", 0, 0.2994, 0.25], ["Ag", "8j", 0.1806, 0.4157, 0], ["Zn", "4b", 0.5, 0, 0.25], ["Zn", "8j", 0.0901, 0.8492, 0]], "relaxed_in": "r²SCAN", "starting_structure": "a calculated one from the Alexandria database"}, "values": {"plasma_frequency_eV": 3.09, "rms_fermi_velocity_1e5_m_per_s": 3.85, "resistivity_times_mean_free_path_1e-16_ohm_m2": 21.4, "lowest_plasma_frequency_eV": 2.81, "highest_plasma_frequency_eV": 3.33, "resistivity_times_mean_free_path_along_best_axis_1e-16_ohm_m2": 19.6, "resistivity_times_mean_free_path_along_worst_axis_1e-16_ohm_m2": 24.8}, "ground_state": {"method": "r²SCAN", "program": "dft", "energy_above_hull_meV_per_atom": 47, "magnetic_order": "none"}, "notes_on_the_results": {"notes": ["The plasma frequency is 3.33 eV along c, 3.11 along b and 2.81 along a, with a root mean square of 3.09. On their own k-mesh, these sums have 0.52 states per eV and atom at the Fermi level.", "The resistivity times λ is 19.6 × 10⁻¹⁶ Ω m² along c, 20.5 along b and 24.8 along a, with a harmonic mean of 21.4."]}, "run_times": {"this_property": ["r²SCAN single point with band energies, 19 runs (20 atoms, 135 k-points): from 19 s (bands at 38 k-points) to 3.2 min (bands at 878 k-points) on 16 vCPUs, summing to 38 min.", "BoltzTraP2, band interpolation and Boltzmann transport, 5 runs (20 atoms): from 3 s (8 bands, 38 irreducible k-points) to 20 s (9 bands, 1,976 irreducible k-points) on 4 vCPUs (Intel Xeon), summing to 33 s.", "BoltzTraP2, band interpolation and Boltzmann transport (20 atoms, 9 bands, 6,141 irreducible k-points): 1.9 min on 32 vCPUs (Intel Xeon).", "Together these used 11 vCPU-hours."]}}